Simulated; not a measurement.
{"formula": "ZrHg", "space_group": "P4/mmm", "property": "phonon-limited electrical resistivity", "method": {"name": "An attempt at harmonic phonons and their coupling to each spin's electrons by linear response in PBEsol, without spin–orbit coupling", "program": "dft", "known_error": "It leaves out magnons and disorder of the spins, and in our tests it gave 0.24 to 0.79 times the measured resistivities of seven magnets that are ordered at 300 K, and Fe's current a polarisation of 21%, against 77% measured in a film (arXiv:2412.20531)."}, "notes": ["It's in PBEsol since we don't run r²SCAN's linear response on magnets.", "The remaining notes are on the crystal's structure and ground state.", "r²SCAN can give a metal moments that are too large, or that the real one lacks, and can choose the wrong order."], "caution": "The crystal's structure or ground state is in some doubt; see the notes after the results.", "values": {"resistivity_300K_microohm_cm": null}, "structure": {"cell": {"a": 3.18, "c": 4.223}, "sites": [["Zr", "1a", 0, 0, 0], ["Hg", "1d", 0.5, 0.5, 0.5]], "relaxed_in": "r²SCAN", "starting_structure": "a measured one from the Crystallography Open Database"}, "ground_state": {"method": "r²SCAN", "program": "dft", "energy_above_hull_meV_per_atom": 0, "magnetic_order": "antiferromagnetic", "kind_of_order_is_decided_in_this_method": false}, "notes_on_the_results": {"notes": ["No value is given. PBEsol loses its moments, so the response would be of another state than the ground state's. Either state may be the real one.", "The remaining notes are on the crystal's structure and ground state.", "Learned potentials relaxed some other structures of this formula and put them higher, and DFT didn't calculate them, so one may still be lower.", "The magnetic order is undecided, since the lowest states are too close to rank with confidence.", "In its magnetic order, a distortion strains the crystal by up to 1.3% and shifts atoms by up to 0.02 Å, which is averaged out in the structure that is given."]}, "run_times": {"this_property": ["PBEsol single point, 3 runs (8 atoms): from 15 s (48 k-points, spin-polarised) to 24 s (528 k-points, spin-polarised) on 4 vCPUs (Intel Xeon), summing to 59 s.", "PBEsol relaxation (8 atoms, 252 k-points, 7 steps): 41 s on 4 vCPUs (Intel Xeon).", "PBEsol relaxation (8 atoms, 528 k-points, 5 steps): 11 s on 16 vCPUs (Intel Xeon).", "Together these used 9.6 vCPU-minutes."]}}